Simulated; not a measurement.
{"formula": "Rb2Na2ThS4", "space_group": "C2/m", "property": "band gap", "method": {"name": "HSE06, without phonons or spin–orbit coupling, but for the values that name the coupling", "program": "dft", "known_error": "In our tests on 150 semiconductors to which it gave 1 to 4 eV, HSE06 missed the measured gap by 0.3 eV on average, and was up to about 1 eV too narrow in ionic ones."}, "notes": ["The change that spin–orbit coupling makes to the gap is from HSE06 made self-consistent with it.", "Coordinates of k are in the reciprocal axes of the conventional cell."], "structure": {"cell": {"a": 15.906, "b": 4.315, "c": 7.858, "beta": 111.64}, "sites": [["Rb", "4i", 0.1383, 0, 0.5558], ["Na", "4i", 0.3185, 0, 0.0235], ["Th", "2a", 0, 0, 0], ["S", "4i", 0.1887, 0, 0.1773], ["S", "4i", 0.4929, 0, 0.2315]], "relaxed_in": "r²SCAN+rVV10", "starting_structure": "a calculated one from the Alexandria database"}, "values": {"band_gap_eV": 3.58, "gap_type": "direct", "valence_top_at": "Γ", "conduction_bottom_at": "Γ", "least_direct_gap_eV": 3.58, "band_gap_with_spin_orbit_eV": 3.57, "least_direct_gap_with_spin_orbit_eV": 3.57}, "ground_state": {"method": "r²SCAN+rVV10", "program": "dft", "energy_above_hull_meV_per_atom": 59, "band_gap_eV": 3.08, "band_gap_with_spin_orbit_eV": 3.07, "magnetic_order": "none"}, "notes_on_the_results": {"notes": ["The valence bands are as high at the zone-boundary point k = (1, 0, 0), to within 0.01 eV."]}, "run_times": {"this_property": ["HSE06 single point with band energies (9 atoms, 30 k-points, bands at 6 k-points): 25 s on 16 vCPUs (Intel Xeon).", "HSE06 single point (9 atoms, 16 k-points): 9 s on 16 vCPUs (Intel Xeon).", "HSE06+SOC single point (9 atoms, 16 k-points): 18 s on 16 vCPUs (AMD EPYC).", "Together these used 14 vCPU-minutes."]}}